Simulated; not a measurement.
{"formula": "Cu12Sb4S13", "space_group": "I-43m", "property": "the elastic constants, and the bulk, shear and Young's moduli", "method": {"name": "small strains, starting from the crystal as relaxed in AM05", "program": "VASP 6.6.1", "run_in": "AM05", "as_run": ["VASP strained the relaxed crystal, in AM05."], "in_general": "The cell is strained slightly along each independent direction, its atoms are relaxed, and the elastic constants are read from the stresses, in the ground state's own method and magnetic order. The moduli are Hill's means for a dense polycrystal at 0 K. They say how a perfect crystal gives at first, and nothing of when it yields or breaks. Our DFT code, VASP or ABINIT gives the forces and stresses, and our own scripts fit the constants to them. Outside our DFT code they also relax the atoms, and they correct VASP's stress for its cutoff."}, "notes": ["VASP strained the relaxed crystal, in AM05."], "caution": "Some of these results are doubtful; see the notes after them.", "structure": {"cell": {"a": 10.203}, "sites": [["Cu", "12d", 0.25, 0.5, 0], ["Cu", "12e", 0.2218, 0, 0], ["Sb", "8c", 0.2258, 0.2258, 0.2258], ["S", "2a", 0, 0, 0], ["S", "24g", 0.1161, 0.1161, 0.6344]], "relaxed_in": "AM05", "starting_structure": "a measured one from the Crystallography Open Database"}, "values": {"bulk_modulus_in_GPa": null, "shear_modulus_in_GPa": null, "Young's_modulus_in_GPa": null}, "notes_on_the_results": {"notes": ["Stiffness: a strain of about 2% moves atoms by up to 0.48 Å, too far for the stresses to be taken as linear in it, so there are no reliable elastic constants. The crystal is very soft along that motion, or unstable. Atoms of the site Cu2 move furthest, one of them roughly along [10−1], under the strain ε₃ = −2%, ε₆ = +3%.", "A linear fit to the stresses all the same gives, in GPa, C₁₁ = 85.6, C₁₂ = 57.1, C₄₄ = 10.4 (atoms relaxed under strains of about 2%). Hill's mean of those gives a bulk modulus of 66.6 GPa and a shear modulus of 11.8 GPa. These numbers may be far off, and don't count as results."]}, "run_times": {"this_calculation": ["The learned potential PET-OMat, finite-difference Hessian to precondition DFT's relaxation, 2 runs (29 atoms): 9 s each on 4 vCPUs (Intel Xeon).", "VASP, AM05 relaxation in a fixed cell for the elastic constants, 2 runs (29 atoms, 7×7×7 k-mesh): 2.3 h (9 steps) and 2.7 h (12 steps) on 32 vCPUs (AMD EPYC).", "Together these used 162 vCPU-hours."]}}